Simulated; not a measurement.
{"molecule": "InMeCl2", "what": "The cross section and rate for the ionisation of dichloro(methyl)indium by electrons, with its polarisability, in the gas", "formula": "CH3Cl2In", "ligands": {"Me": "methyl"}, "about": "Each species is calculated as one molecule in vacuum, in its lowest form found. Molecules are chosen to fill series, and some have never been made.", "series": ["The ions of MMeCl2, in the gas", "The ions of InCl2X, in the gas", "The ions of InMeX2, in the gas", "The ions of InMe₃₋ₙClₙ, in the gas", "The ions of InMeClₙ, in the gas"], "method": {"structure": "The lowest form found of the neutral, a singlet, from starts that the learned potential OrbMol-v2 proposed. It was relaxed in ωB97X-D3(BJ), in PySCF.", "cross_section": "The binary-encounter-Bethe (BEB) model of Kim and Rudd (Phys. Rev. A 50, 3954), a formula with no fitted constant, on the binding and kinetic energies of Hartree–Fock orbitals from PySCF 2.15.1. Those are in def2-TZVP. The level with the largest share (97%) of the orbital that ωB97X-D3(BJ)'s ion lacks is moved to ωB97M-V's vertical ionisation energy, as is any that lies above that, and the others keep Hartree–Fock's energies, which are often too deep. The rates depend strongly on those levels, so they're rougher than the peak. It's the total over all the ions that a collision gives, but leaves out excitation followed by autoionisation. Orbitals of like energies are listed together. Atoms beyond Ne have that basis uncontracted, and SBKJC core potentials, after Huo and Kim (Chem. Phys. Lett. 319, 576). Ionisation from those cores is left out.", "on_G₀W₀'s_levels": "The same sum, on ωB97X-D3(BJ)'s orbitals in that basis, with their binding energies from PySCF's G₀W₀ (density-fitted, by analytic continuation), and with no level moved. Each estimates a band of the photoelectron spectrum, without spin–orbit coupling, though beyond about 20 eV a real band often breaks up into satellites. Levels that DFT puts deeper than 40 eV only keep DFT's energies, and are marked so. A level's make-up is Löwdin's, in the free atoms' orbitals.", "dipole_and_polarisability": "ωB97M-V without its VV10 term, in PySCF, with all electrons in x2c-TZVPPall and diffuse functions. The polarisability is the electronic part alone, from the dipole in small static fields."}, "checks_against_measurements": ["On 13 measured peak cross sections of main-group molecules (etchants, CO2 and halides of Si, Ga, Ge and Sn), BEB on Hartree–Fock's levels is off by a mean of 1.54 Å² (20.6%), and it misses the limits that were set beforehand (20% in values, 50% in their differences, and 85% of those with the right sign). Its mean signed error is -9.8%, and its largest is 3.71 Å². Its differences between related molecules are 38% off, and 10 of the 11 that are clearly not zero have the right sign. On those 13, BEB on G₀W₀'s levels is off by 22.7%, and misses the limits too. On 7 more (alcohols, oxides of nitrogen and C2H2), which are too few to judge, the two are off by 12.5% and 20.6%, or 16.1% and 19.5% with a rough value for SiMe4.", "The rates, and the cross sections away from the peak, aren't checked.", "On 240 measured photoelectron bands up to 20 eV, of 50 small closed-shell molecules with no metal (matched in order), G₀W₀ is off by a mean of 0.24 eV (1.6%) and at most 1.0 eV, which passes the limit of 3% that was set beforehand. On 58 measured first bands of closed shells, many with heavy atoms, G₀W₀ is off by a mean of 0.15 eV (1.3%) and at most 0.5 eV, which passes the limit of 3% that was set beforehand. Radicals' aren't checked.", "On 16 measured polarisabilities (of hydrides, halides, three metallocenes and OsO4), ωB97M-V is off by a mean of 0.31 Å³ (3.6%), which passes the limit of 6% that was set beforehand, as do its trends. It had no case like this one, so this counts as unchecked."], "vertical_ionisation_energy_eV": {"ωB97M-V": 10.79, "PBE0-D3(BJ)": 10.42, "r²SCAN-D4": 10.2, "B2GP-PLYP-D3(BJ)": 10.7, "CCSD(T)": 10.83}, "Hartree–Fock_orbitals_[binding_eV,kinetic_eV,electrons]": [[11.4, 30.0, 2, "moved to the ionisation energy"], [12.1, 24.2, 4], [12.5, 22.0, 2], [12.9, 22.4, 2], [13.0, 25.6, 2], [15.4, 22.3, 2], [15.9, 26.1, 4], [25.8, 40.4, 2], [27.7, 59.2, 2], [28.2, 57.5, 2], [29.4, 119.5, 6], [30.1, 78.1, 4], [98.7, 89.6, 6], [145.9, 59.7, 2], [306.1, 435.9, 2]], "BEB_cross_section_Å²": {"12 eV": 0.139, "15 eV": 1.62, "20 eV": 4.68, "30 eV": 8.6, "50 eV": 12.0, "70 eV": 12.7, "100 eV": 12.3, "200 eV": 9.85, "500 eV": 5.88, "1000 eV": 3.6}, "its_peak": {"eV": 74, "Å²": 12.7}, "BEB_rate_coefficient_for_Maxwellian_electrons_m³_per_s": {"kT = 2 eV": {"value": 2.1e-16, "with_the_methods'_highest_and_lowest_ionisation_energies": [2.1e-16, 2.5e-16]}, "kT = 3 eV": {"value": 2.1e-15, "with_the_methods'_highest_and_lowest_ionisation_energies": [2.1e-15, 2.3e-15]}, "kT = 5 eV": {"value": 1.6e-14, "with_the_methods'_highest_and_lowest_ionisation_energies": [1.6e-14, 1.6e-14]}, "kT = 10 eV": {"value": 8.6e-14, "with_the_methods'_highest_and_lowest_ionisation_energies": [8.6e-14, 8.8e-14]}}, "on_G₀W₀'s_levels": {"G₀W₀_levels_[binding_eV,kinetic_eV,electrons,make-up]": [[10.9, 30.5, 2, "60% Cl 3p, 32% C 2p"], [11.4, 24.6, 4, "99% Cl 3p"], [11.8, 22.3, 2, "91% Cl 3p"], [12.2, 23.3, 2, "64% Cl 3p, 22% C 2p"], [12.3, 26.5, 2, "88% Cl 3p"], [14.7, 22.9, 2, "48% Cl 3p, 29% In 5s"], [15.0, 26.6, 4, "58% C 2p, 36% H 1s"], [22.8, 44.5, 2, "45% C 2s, 35% H 1s"], [23.7, 70.2, 2, "47% In 4d, 46% Cl 3s"], [24.4, 74.2, 2, "52% In 4d, 40% Cl 3s"], [25.7, 121.1, 4, "100% In 4d"], [25.8, 107.9, 2, "87% In 4d"], [25.9, 62.9, 4, "50% In 4d, 44% Cl 3s"], [86.3, 89.8, 6, "100% In 4p", "DFT's"], [129.5, 60.5, 2, "99% In 4s", "DFT's"], [280.2, 435.5, 2, "99% C 1s", "DFT's"]], "BEB_cross_section_Å²": {"12 eV": 0.268, "15 eV": 2.13, "20 eV": 5.53, "30 eV": 9.88, "50 eV": 13.4, "70 eV": 14.1, "100 eV": 13.6, "200 eV": 10.8, "500 eV": 6.44, "1000 eV": 3.93}, "its_peak": {"eV": 72, "Å²": 14.1}, "BEB_rate_coefficient_for_Maxwellian_electrons_m³_per_s": {"kT = 2 eV": 2.9e-16, "kT = 3 eV": 2.7e-15, "kT = 5 eV": 1.9e-14, "kT = 10 eV": 1e-13}, "agreement": "Its first level, at 10.90 eV, is 1% above ωB97M-V's vertical ionisation energy without its spin–orbit shift. Its peak is 11% above that on Hartree–Fock's levels, and its rate at kT = 3 eV is 27% above theirs."}, "in_ωB97M-V": {"dipole_moment_D": 3.61, "mean_polarisability_Å³": 11.5}, "atoms_in_ωB97X-D3(BJ)_Å": "In 0.000 0.000 0.000; C -1.180 0.648 1.634; H -0.993 0.009 2.496; H -2.233 0.581 1.358; H -0.939 1.683 1.872; Cl 0.665 1.354 -1.753; Cl 0.786 -2.159 -0.267", "run_times": ["ωB97X-D3(BJ) relaxations of a neutral species, with its vibrations, and its single points in four functionals and with spin–orbit coupling, and its ions at that structure, its Hartree–Fock orbitals and its dipole in small fields, in PySCF (7 atoms): 546 s on 4 vCPUs (AMD EPYC).", "ωB97X-D3(BJ) single points of a neutral and its cation, with the neutral's Hartree–Fock orbitals and G0W0 levels, in PySCF (7 atoms): 36 s on 4 vCPUs (AMD EPYC)."]}